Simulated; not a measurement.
{"formula": "In3AlN4", "space_group": "Cm", "property": "pair of antisites", "of": {"defect": "Al and In on each other's sites", "charge": 0}, "method": {"name": "r²SCAN supercell, relaxed in a fixed cell", "program": "dft", "known_error": "It wasn't checked against measurement; in seven tests a larger cell changed it by up to 0.34 eV, and may change it by more where the two atoms aren't neighbours or leave their sites."}, "notes": ["Two nearby atoms of unlike elements, from among Al and In, were exchanged in a supercell of 72 atoms that repeats every 10.3 Å, and all atoms were relaxed in the fixed cell.", "Only the neutral defect was calculated, though in a crystal with a gap a charged one may cost less.", "An element's sites are numbered in the order in which the structure lists them."], "values": {"energy_to_exchange_two_nearby_atoms_eV": -0.7}, "structure": {"cell": {"a": 12.596, "b": 3.421, "c": 5.952, "beta": 117.86}, "sites": [["In", "2a", 0, 0, 0], ["In", "2a", 0.2424, 0, 0.9055], ["In", "2a", 0.4867, 0, 0.4897], ["Al", "2a", 0.7442, 0, 0.4169], ["N", "2a", 0.1964, 0, 0.2227], ["N", "2a", 0.4326, 0, 0.0973], ["N", "2a", 0.6818, 0, 0.6555], ["N", "2a", 0.9157, 0, 0.5901]], "relaxed_in": "r²SCAN", "starting_structure": "an ordered model of a disordered alloy, made by putting other elements into a structure from the Materials Project or the Crystallography Open Database and relaxing it with the learned potential PET-OMat"}, "ground_state": {"method": "r²SCAN", "program": "dft", "energy_above_hull_meV_per_atom": 69, "magnetic_order": "none"}, "notes_on_the_results": {"notes": ["The cheapest pair is Al–In1 (3.46 Å), whose exchange takes −0.70 eV. Since that is below zero, the crystal is lower with some atoms exchanged than in this order.", "The mean distance to the atoms that were nearest to each site goes from 1.95 to 2.19 Å with In on Al's site (4 N) and from 2.14 to 1.91 Å with Al on In1's site (4 N). The only distance that shortens by 0.4 Å or more, to under 3.6 Å, is N–N, from 3.77 to 3.25 Å.", "The crystal's gap in r²SCAN is 0.73 eV, and the swap leaves no level deep in it, and no free electrons or holes.", "A learned potential (PET-OMat) gave DFT its first guesses, and found no other low minimum by pushing the atoms around this pair, leaving aside any in which it goes back. Also relaxed: Al–In1 (3.38 Å), 0.01 eV higher; Al–In3 (3.47 Å), 0.02 eV higher; Al–In3 (3.35 Å), 0.05 eV higher; Al–In2 (3.48 Å), 0.34 eV higher; Al–In2 (3.38 Å), 0.34 eV higher.", "The remaining notes are on the crystal's structure and ground state.", "At its size, the gap in r²SCAN is typically 20 to 40% too narrow, by our tests, and can be under half the real one."]}, "run_times": {"this_property": ["The learned potential PET-OMat, relaxations of a supercell with an antisite pair (72 atoms, 6 defect positions): 32 s on 16 vCPUs (AMD EPYC).", "r²SCAN relaxation in a fixed cell, 7 runs (72 atoms, 16 k-points): from 25 s to 47 s (both of those: 4 steps) on 16 vCPUs (AMD EPYC), summing to 4.6 min.", "r²SCAN single point, 16 runs (72 atoms): from 40 s (16 k-points, spin-polarised) to 1.8 min (48 k-points) on 16 vCPUs (AMD EPYC), summing to 17 min.", "r²SCAN single point, 2 runs (8 atoms): 9 s (144 k-points) and 18 s (432 k-points) on 4 vCPUs (AMD EPYC).", "Together these used 6.0 vCPU-hours.", "Its runs, timed or not, include those on the perfect crystal."]}}